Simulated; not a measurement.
{"formula": "CaHf(PO4)2", "space_group": "P-3m1", "property": "Bader charges", "method": {"name": "r²SCAN, with Bader's analysis of the density", "program": "our DFT code", "known_error": "In our tests on over 100 crystals, our DFT code's and VASP's mean charges of an element differed by 0.01 e in the median, and by about 0.3 e at most, in perchlorates, where our DFT code's match a calculation with all the electrons."}, "notes": ["A Bader charge is not an oxidation state: in a salt it's usually smaller, and in an alloy it also counts how the atoms share the space.", "Our own script averages the atoms' charges, and gives any maximum of the density on a bond between two like atoms of a non-metal or metalloid to those atoms.", "The values leave out spin–orbit coupling.", "The remaining notes are on the crystal's structure and ground state.", "The gap in r²SCAN is typically 20 to 30% too narrow, by our tests."], "caution": "The crystal's structure or ground state is in some doubt; see the notes after the results.", "structure": {"cell": {"a": 5.203, "c": 6.696}, "sites": [["Ca", "1a", 0, 0, 0], ["Hf", "1b", 0, 0, 0.5], ["P", "2d", "1/3", "2/3", 0.2178], ["O", "2d", "1/3", "2/3", -0.0054], ["O", "6i", 0.1735, 0.8265, 0.3024]], "relaxed_in": "r²SCAN", "starting_structure": "a calculated one from the Alexandria database"}, "values": {"mean_charges_e": {"Ca": 1.7, "Hf": 2.84, "P": 3.9, "O": -1.54}, "mean_basin_volumes_Å3": {"Ca": 12.8, "Hf": 9.9, "P": 2.7, "O": 15.8}}, "ground_state": {"method": "r²SCAN", "program": "our DFT code", "energy_above_hull_meV_per_atom": 76, "magnetic_order": "none"}, "notes_on_the_results": {"notes": ["The remaining notes are on the crystal's structure and ground state.", "The crystal lies 76 meV per atom above another structure of this formula, one built by analogy with a form of CaZrP₂O₈, in space group Pnma."]}, "run_times": {"this_property": ["Our DFT code, r²SCAN single point with Bader charges (12 atoms, 288 k-points): 11 s on 4 vCPUs (AMD EPYC)."]}}